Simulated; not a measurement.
{"formula": "AgSnSe2", "space_group": "R-3m", "property": "relaxed structure and formation energy", "method": {"name": "r²SCAN", "program": "dft", "known_error": "On compounds other than oxides and halides in our tests, it missed measured formation enthalpies by 0.06 eV per atom and volumes by 1.6% on average. Its competing phases and elements may have used one too. Put on one zero, their energies agreed within 0.13 meV per atom in nine of ten, but about one magnetic run in fifty ended in another state."}, "notes": ["A learned potential took the relaxation's first steps, and DFT finished it. No distortion of lower symmetry was looked for, except any that an order of spins or orbitals brings, so the crystal may be unstable against one.", "The values with spin–orbit coupling rest on a further run, with no atom moved. All the others leave it out.", "The hull is built from a list of measured and predicted phases of these elements, in the same method. Most of those were relaxed by a learned potential and then loosely by DFT, which in a few left the potential's cell as it was.", "In our tests the cohesive energies of 22 transition metals missed by 0.4 eV per atom on average, and a compound carries its elements' errors in proportion.", "The states at the Fermi level are averaged over about 0.1 eV.", "The formation energy is relative to fcc Ag, grey Sn and trigonal Se.", "Our list of phases has no other structure of this formula, so none was compared.", "The relaxed crystal is itself among the listed phases, one from the Materials Project."], "structure": {"cell": {"a": 4.029, "c": 19.675}, "sites": [["Ag", "3a", 0, 0, 0], ["Sn", "3b", 0, 0, 0.5], ["Se", "6c", 0, 0, 0.2519]], "relaxed_in": "r²SCAN", "before_relaxation": {"source": "a calculated one from the Materials Project", "space_group": "R-3m", "cell": {"a": 4.046, "c": 19.53}, "sites": [["Ag", "3a", 0, 0, 0], ["Sn", "3b", 0, 0, 0.5], ["Se", "6c", 0, 0, 0.2523]]}}, "values": {"formation_energy_eV_per_atom": -0.337, "energy_above_hull_meV_per_atom": 0, "cohesive_energy_eV_per_atom": 3.13, "band_gap_eV": 0.0, "states_at_fermi_level_per_eV_per_atom": 0.24, "unenhanced_sommerfeld_coefficient_mJ_per_K2_per_mol_of_atoms": 0.57, "density_g_per_cm3": 6.92, "volume_Å3_per_atom": 23.05, "magnetic_order": "none", "formation_energy_with_spin_orbit_eV_per_atom": -0.331, "band_gap_with_spin_orbit_eV": 0.0, "states_at_fermi_level_with_spin_orbit_per_eV_per_atom": 0.24, "dimensions_of_bonding": 3, "is_polar": false, "nearest_neighbours_Å": {"Ag–Se": 2.82, "Sn–Se": 2.87}, "neighbours": {"Ag": "6 Se at 2.82 Å [AgSe₆ octahedron]", "Sn": "6 Se at 2.87 Å [SnSe₆ octahedron]", "Se": "3 Ag at 2.82 Å and 3 Sn at 2.87 Å"}, "lowest_mixture_of_other_formulas": [{"formula": "Ag8SnSe6", "space_group": "Pmn2_1", "share_of_atoms": 0.417, "formation_energy_eV_per_atom": -0.212, "structure_is_from": "the Materials Project"}, {"formula": "AgSn4Se8", "space_group": "R-3m", "share_of_atoms": 0.361, "formation_energy_eV_per_atom": -0.402, "structure_is_from": "Alexandria"}, {"formula": "SnSe", "space_group": "Pnma", "share_of_atoms": 0.222, "formation_energy_eV_per_atom": -0.455, "structure_is_from": "the Materials Project"}], "energy_above_that_mixture_meV_per_atom": -3}, "measured": ["Measured on AgSnSe2 (cubic, Fm-3m): density 6.98 g/cm³ (X-ray density).", "Measured on AgSnSe2 (cubic, Fm-3m): density 6.97 g/cm³.", "Measured on AgSnSe2 (Fm-3m): formation enthalpy -145 kJ/mol (298 K, EMF).", "Measured on AgSnSe2 (Fm-3m): formation enthalpy -124.9 kJ/mol (298 K, saturated solid solution based on AgSnSe2, extrapolated from 210-310 C, galvanic cell EMF).", "Measured on AgSnSe2 (Fm-3m): formation enthalpy -148 kJ/mol (298 K, EMF)."], "notes_on_the_results": {"notes": ["Through its 6 Se, Ag shares edges with 6 Ag and 6 Sn, and corners with 6 Sn. Through its 6 Se, Sn shares edges with 6 Ag and 6 Sn, and corners with 6 Ag.", "No lower state came from starting with parallel spins."]}, "run_times": {"relaxation_and_ground_state": ["The learned potential PET-MAD, first guess at the structure, which DFT may not use (4 atoms): 9 s on 4 vCPUs (Intel Xeon).", "r²SCAN single point, 4 runs (4 atoms): from 6 s (392 k-points, light settings) to 10 s (392 k-points, spin-polarised, light settings) on 4 vCPUs (AMD EPYC), summing to 32 s.", "r²SCAN relaxation (4 atoms, 500 k-points, 5 steps): 12 s on 4 vCPUs (AMD EPYC).", "r²SCAN relaxation (4 atoms, 2,704 k-points, 5 steps): 17 s on 16 vCPUs (AMD EPYC).", "r²SCAN single point with band energies (4 atoms, 500 k-points, bands at 213 k-points): 17 s on 4 vCPUs (AMD EPYC).", "r²SCAN single point with density of states (4 atoms, 1,372 k-points): 16 s on 4 vCPUs (AMD EPYC).", "r²SCAN+SOC single point with density of states (4 atoms, 1,372 k-points): 15 s on 16 vCPUs (AMD EPYC).", "Together these used 14 vCPU-minutes."]}}